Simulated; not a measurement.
{"film": "hydrogenated amorphous silicon carbonitride (SiCN:H) with 39% H", "gas": "Xe", "method": "Plane-wave PAW DFT in VASP 6.6.1, at Γ, in fixed periodic cells with one neutral molecule or atom of the gas. The learned potential PET-MAD-S 1.6, with D3, proposed the sites and paths, and chose the optimiser's steps. Any structure here was then relaxed on r²SCAN+rVV10's own forces, with a cutoff of 400 eV and VASP's standard PAW datasets for most non-metals. Those settings also gave the vibrations, and leave multiple bonds such as N₂'s about 1% too long. Energies are single points at those structures, with more accurate datasets and a cutoff of 600 eV, in r²SCAN+rVV10, rev-vdW-DF2, PBE0-D3(BJ) and r²SCAN. The last lacks long-range dispersion, and any of them may prefer another site or path than the first's. Spin is assumed to be absent. Energies have no zero-point or thermal term, unless they say so.", "cells": "The film is modelled by 5 periodic cells, with no surface, which were chosen from 12 for a low energy and a wide gap. Each was built from chosen groups, with no dangling bond, by Wooten, Winer and Weaire's bond switching on our own rough springs, at a chosen 1.9 g/cm³, so its chemistry is assumed, and a deposited film has more defects. The learned potential PET-MAD-S 1.6 then relaxed each, with or without a brief anneal, and kept whichever of 50 or more local disturbances lowered it, and r²SCAN+rVV10 relaxed it to zero stress. This case tried 5 of them, with their atoms relaxed again in VASP.", "check_against_measurements": "This case has no verdict of its own. r²SCAN+rVV10's medians, with zero-point energy, were compared with measurements by marks that were set beforehand. For He, Ne, H₂, O₂, Ar and N₂ in plain, melt-quenched amorphous SiO₂ they're 0.07 eV from silica glass's heats of solution on average, and five bind too strongly. That passes the mark of 0.1 eV, but is 64% of their mean size, so it shows little more than that they're small. SiO₂ of ordinary density that was built by bond switching does the same.", "known_errors": "These are in r²SCAN+rVV10, with percentages of the values' mean size. A case's cells scatter by 0.12 eV (33%) on average, as a standard deviation, so a median of five is itself rough. In cells of 22 films, nearly all of light elements, eight k-points, relaxing at the final settings, or single points in a second code (our DFT code) each moved the value by at most 0.006 eV (under 2%) on average, as did eight copies of the cell with one molecule, in the learned potential. A harder search from another seed found a site more than 0.05 eV lower in 1 of 30 cells, by 0.38 eV (57% of that one).", "film_alone": {"atoms_in_a_cell": {"Si": 36, "N": 22, "C": 28, "H": 54}, "density_g_per_cm3": 1.9, "median_gap_at_Γ_eV": {"r²SCAN+rVV10": 3.89, "rev-vdW-DF2": 3.31, "PBE0-D3(BJ)": 5.46, "r²SCAN": 3.99}}, "definitions": "A cell's energy of solution is that of moving one molecule or atom from the vacuum to the lowest site found in that cell, and is negative where it binds. The gas has to stay whole, with no new covalent bond, though it may bind to a metal's ion, and H₂O, NH₃, HF and H₂ to any cation. The potential relaxed it from dozens of starts in each cell, and r²SCAN+rVV10 from the lowest few of those. A real film also has rare sites that cells so small lack, which could hold the first of a gas more tightly. The gas's vibrations are harmonic, with the film held. One whose force constant is negative or under 0.05 eV/Å² is listed as soft, and is raised to that wherever it's used. The film's strain energy is that of its atoms as they stand, with the gas taken away, minus the relaxed film's. Two of the film's atoms count as bonded up to 0.33 Å beyond their covalent radii's sum, but not a metal to a metal, Si or Ge, nor two cations that only share an edge. A bond is listed as broken or made only if their distance also changes by more than 0.5 Å.", "cells_with_a_value": 5, "median_energy_of_solution_eV": {"r²SCAN+rVV10": -0.23, "rev-vdW-DF2": -0.18, "PBE0-D3(BJ)": -0.3, "r²SCAN": 0.12}, "methods_with_dispersion_agree": {"on_the_sign": true, "spread_eV": 0.12, "as_a_percent_of_r²SCAN+rVV10's": 52}, "r²SCAN+rVV10's_median_with_the_gas's_zero-point_energy_eV": -0.22, "by_cell": {"cell 1": {"energy_above_the_free_gas_eV": {"r²SCAN+rVV10": -0.35, "rev-vdW-DF2": -0.35, "PBE0-D3(BJ)": -0.43, "r²SCAN": -0.04}, "r²SCAN+rVV10": {"zero-point_energy_above_the_free_gas's_eV": 0.01, "gas's_wavenumbers_per_cm": [10, 20, 60], "nearest_contacts_Å": "Xe···H 2.84, Xe···H 2.91, Xe···H 3.18, Xe···H 3.21, Xe···H 3.35, Xe···H 3.43", "gas's_Bader_charge": 0.02, "from_its_centre_to_the_untouched_film's_nearest_atom_Å": 2.79, "film's_largest_move_Å": "H 0.08", "film's_strain_energy_eV": 0.01, "film's_bonds_changed": "none", "film's_atoms_within_4_Å_of_that_centre": "H 2.83 0.20 0.21; H -2.68 0.19 -1.12; H -1.91 2.35 0.95; H -2.39 -2.13 -0.24; H 1.99 -0.94 2.53; H 0.84 3.13 1.13; H -3.15 0.09 1.48; H 2.62 1.82 -1.43; H -0.20 -1.07 3.38; H 0.74 1.98 3.09; H -0.53 -3.23 -1.89; H -0.22 -3.78 -0.27; H 1.30 2.11 -2.91; C 3.71 0.50 0.77; H 3.39 0.62 1.82; C -3.45 0.24 -1.89; H 3.23 -1.02 -2.04; H -1.48 -3.04 2.11"}}, "cell 2": {"energy_above_the_free_gas_eV": {"r²SCAN+rVV10": -0.23, "rev-vdW-DF2": -0.18, "PBE0-D3(BJ)": -0.3, "r²SCAN": 0.12}, "r²SCAN+rVV10": {"zero-point_energy_above_the_free_gas's_eV": 0.01, "gas's_wavenumbers_per_cm": [30, 50, 60], "nearest_contacts_Å": "Xe···H 2.78, Xe···H 2.92, Xe···H 3.14, Xe···H 3.20, Xe···H 3.25, Xe···H 3.27", "gas's_Bader_charge": 0.03, "from_its_centre_to_the_untouched_film's_nearest_atom_Å": 2.69, "film's_largest_move_Å": "H 0.13", "film's_strain_energy_eV": 0.03, "film's_bonds_changed": "none", "film's_atoms_within_4_Å_of_that_centre": "H 0.72 -1.73 2.05; H -2.29 1.30 -1.27; H 2.20 -2.00 -1.02; H 0.38 2.04 2.43; H 1.49 -1.40 -2.52; H 0.87 2.32 -2.13; H 2.29 1.29 -1.97; H -1.67 1.92 2.14; H -1.24 3.10 -0.93; H 2.76 0.20 2.15; H -3.17 1.51 0.26; C -3.26 1.19 -0.78; C 1.88 -2.30 -2.02; H -3.51 0.12 -0.80; N 0.74 2.91 2.04; H -0.51 -1.50 3.28; C 0.50 -1.89 3.11; H -1.89 0.46 3.12; H 1.04 -2.99 -1.91; C 1.97 2.32 -2.17; N -1.42 3.70 -0.12; H -1.37 -3.54 1.21; H 3.17 2.18 1.04"}}, "cell 3": {"energy_above_the_free_gas_eV": {"r²SCAN+rVV10": 0.21, "rev-vdW-DF2": 0.27, "PBE0-D3(BJ)": 0.09, "r²SCAN": 0.6}, "r²SCAN+rVV10": {"zero-point_energy_above_the_free_gas's_eV": 0.01, "gas's_wavenumbers_per_cm": [40, 60, 100], "nearest_contacts_Å": "Xe···H 2.76, Xe···H 2.77, Xe···H 2.79, Xe···H 2.89, Xe···H 3.12, Xe···H 3.17", "gas's_Bader_charge": 0.03, "from_its_centre_to_the_untouched_film's_nearest_atom_Å": 2.11, "film's_largest_move_Å": "H 0.80", "film's_strain_energy_eV": 0.22, "film's_bonds_changed": "none", "film's_atoms_within_4_Å_of_that_centre": "H 2.45 0.44 -1.20; H -2.19 -1.57 0.68; H -0.09 0.45 -2.75; H 2.05 0.80 1.88; H -1.10 -2.28 1.81; H -0.89 2.99 0.57; H -3.09 0.63 0.50; H -0.48 -3.13 -0.43; H -3.04 -0.87 -0.93; H -0.43 -1.26 -3.09; N -1.97 0.76 2.66; C -2.17 -2.08 1.65; C 0.06 -0.35 -3.47; H 1.90 2.97 0.03; Si -2.82 1.71 1.48; H 1.29 2.28 2.50; C 2.26 1.79 2.28; Si 3.33 -0.74 -1.40; N 3.25 -1.78 0.01; C -1.96 3.21 0.65; H -2.65 -1.04 -2.63; H -1.54 1.23 3.45"}}, "cell 4": {"energy_above_the_free_gas_eV": {"r²SCAN+rVV10": -0.07, "rev-vdW-DF2": -0.04, "PBE0-D3(BJ)": -0.14, "r²SCAN": 0.28}, "r²SCAN+rVV10": {"zero-point_energy_above_the_free_gas's_eV": 0.01, "gas's_wavenumbers_per_cm": [50, 50, 60], "nearest_contacts_Å": "Xe···H 2.90, Xe···H 2.92, Xe···H 2.96, Xe···H 3.03, Xe···H 3.10, Xe···H 3.12", "gas's_Bader_charge": 0.03, "from_its_centre_to_the_untouched_film's_nearest_atom_Å": 2.06, "film's_largest_move_Å": "H 1.41", "film's_strain_energy_eV": 0.17, "film's_bonds_changed": "none", "film's_atoms_within_4_Å_of_that_centre": "H 1.26 0.88 -2.47; H 2.51 0.52 1.40; H -2.85 0.19 -0.77; H -0.50 2.75 1.18; H 1.18 0.65 2.79; H -0.33 -2.82 1.29; H -0.86 -2.99 -0.38; H 2.43 -1.24 -2.04; C -1.12 -3.23 0.65; H -1.60 2.08 2.38; C -3.22 0.61 -1.70; C -0.87 2.87 2.20; C 3.57 0.32 1.21; H 2.10 -2.47 1.97; H -3.07 1.69 -1.65"}}, "cell 5": {"energy_above_the_free_gas_eV": {"r²SCAN+rVV10": -0.39, "rev-vdW-DF2": -0.39, "PBE0-D3(BJ)": -0.46, "r²SCAN": -0.04}, "r²SCAN+rVV10": {"zero-point_energy_above_the_free_gas's_eV": 0.01, "gas's_wavenumbers_per_cm": [20, 40, 50], "nearest_contacts_Å": "Xe···H 3.05, Xe···H 3.08, Xe···H 3.09, Xe···H 3.29, Xe···H 3.32, Xe···H 3.35", "gas's_Bader_charge": 0.02, "from_its_centre_to_the_untouched_film's_nearest_atom_Å": 2.96, "film's_largest_move_Å": "H 0.12", "film's_strain_energy_eV": 0.01, "film's_bonds_changed": "none", "film's_atoms_within_4_Å_of_that_centre": "H 1.24 0.27 -2.78; H -1.10 -2.47 1.47; H -1.49 2.70 -0.12; H 2.07 2.23 -1.27; H -3.17 0.88 0.48; H 2.17 2.33 1.03; H -0.88 -3.00 -1.30; H 1.64 -2.98 0.21; H 1.79 1.11 2.99; H 0.64 3.17 -1.76; N -1.99 3.09 0.68; H 1.83 -1.39 -2.98; N -1.73 1.62 3.03; H -3.26 -2.10 0.01; C 1.61 -0.46 -3.52; H -0.20 -1.99 3.46"}}}, "run_times": ["r²SCAN+rVV10 relaxation and vibrations of the free gas, in VASP (1 atoms): 48 s on 16 vCPUs (AMD EPYC).", "single points in r²SCAN+rVV10, then rev-vdW-DF2, then r²SCAN, then PBE0-D3(BJ), in VASP, 16 runs (1 to 141 atoms): 169 to 1,232 s each on 16 vCPUs (AMD EPYC, Intel Xeon).", "r²SCAN+rVV10 relaxation of the film alone, in VASP, 12 runs (140 atoms): 214 to 511 s each on 16 vCPUs (AMD EPYC, Intel Xeon).", "the search for sites and paths with the learned potential PET-MAD-S 1.6, 5 runs (141 atoms): 1,416 to 2,799 s each on 16 vCPUs (AMD EPYC, Intel Xeon).", "r²SCAN+rVV10 relaxation of the gas at a site, in VASP, 15 runs (141 atoms): 200 to 495 s each on 16 vCPUs (AMD EPYC, Intel Xeon).", "r²SCAN+rVV10 search for the saddle at a top, in VASP, 9 runs (141 atoms): 313 to 1,352 s each on 16 vCPUs (AMD EPYC, Intel Xeon).", "r²SCAN+rVV10 relaxations from both sides of the highest top, in VASP, 5 runs (141 atoms): 976 to 3,085 s each on 16 vCPUs (AMD EPYC, Intel Xeon).", "single points in r²SCAN+rVV10, in VASP, 10 runs (140 atoms): 183 to 404 s each on 16 vCPUs (AMD EPYC, Intel Xeon).", "r²SCAN+rVV10 vibrations of the gas in the held film, in VASP, 10 runs (141 atoms): 362 to 658 s each on 16 vCPUs (AMD EPYC, Intel Xeon)."]}